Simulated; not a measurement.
{"formula": "Ti7Zn2In3", "space_group": "Fmmm", "property": "altermagnetism and spin splitting", "method": {"name": "r²SCAN", "program": "dft", "known_error": "Its classing of a given order agreed with a second analysis for all 137 antiferromagnets in our tests, so it is as sure as the calculated order and structure."}, "notes": ["The remaining notes are on the crystal's structure and ground state.", "r²SCAN can give a metal moments that are too large, or that the real one lacks, and can choose the wrong order."], "caution": "The crystal's structure or ground state is in some doubt; see the notes after the results.", "values": {"is_altermagnet": false, "largest_spin_moment_within_a_sphere_μB": 0.99}, "structure": {"cell": {"a": 5.766, "b": 8.606, "c": 17.233}, "sites": [["Ti", "4a", 0, 0, 0], ["Ti", "8f", 0.25, 0.25, 0.25], ["Ti", "16j", 0.25, 0.25, 0.0837], ["Zn", "8i", 0, 0, 0.1616], ["In", "4b", 0, 0, 0.5], ["In", "8i", 0, 0, 0.3268]], "relaxed_in": "r²SCAN", "starting_structure": "a calculated one from the Alexandria database"}, "ground_state": {"method": "r²SCAN", "program": "dft", "energy_above_hull_meV_per_atom": 54, "magnetic_order": "antiferromagnetic"}, "notes_on_the_results": {"notes": ["In the calculated order, spins are parallel out to 2.87 Å, and opposed in 1/3 of the Ti3–Ti3 pairs at 2.88 Å and in half of the Ti1–Ti3 pairs at 2.96 Å. An element's sites are numbered as they come in the structure. The real crystal's pattern can be another.", "It isn't an altermagnet, since a translation takes one spin's atoms to the other's, which makes the two spins' bands the same at every k-point. None of the orders that were searched is one.", "The remaining notes are on the crystal's structure and ground state.", "In its magnetic order, a distortion strains the crystal by up to 0.2% and shifts atoms by up to 0.02 Å, which is averaged out in the structure that is given."]}}